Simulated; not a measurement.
{"series": "Ge on Si's site in β-Si3N4, at each charge, as a scatterer of heat", "what_changes": "the charge", "about": "These values are gathered from the members' own records, and the series may have further members that aren't given here. A pair of members is compared in the methods that have both. The methods disagree on it if two put it in opposite orders, each by more than any stated margin, and it's otherwise too close to tell if one is within that margin. Signs are counted likewise. A percentage is null where the mean size is within the margin. Agreement between methods doesn't show that they're right.", "quantities": [{"quantity": "the thermal resistivity that 1e20 defects per cm³ add at 300 K, in m K/kW", "methods_and_checks": ["Each value is from VASP's force constants in that method, our T-matrix for one defect, and phono3py's Boltzmann equation, with our own sum over the three lowest branches. HSE06 and PBEsol take part of their force constants from r²SCAN, so the three aren't independent. Scattering by free carriers is left out, and for dopants that give them the measured added resistivity is typically four times r²SCAN's. For other impurities r²SCAN's is typically off by a factor of 1.6, either way. Both missed our pass mark of 1.5. Defects nearly always lower the conductivity, so the tally of signs says little here."], "members": [{"member": "a charge of 0", "note": "Our conductivity of pure β-Si3N4 is 1.5 to 2 times the measured one.", "r²SCAN": 4.23, "HSE06": 4.2, "PBEsol": 4.92}, {"member": "a charge of −2", "note": "In r²SCAN the guest has moved 1.6 Å off the site of the Si that it replaces, so it isn't a plain substitution, and is more like an interstitial beside a vacancy. Our conductivity of pure β-Si3N4 is 1.5 to 2 times the measured one.", "r²SCAN": 7.2, "HSE06": 7.29, "PBEsol": 8.58}], "agreement": {"all methods": {"on_each_member's_sign": {"agree": 2, "disagree": 0}, "on_each_pair's_order": {"agree": 1, "disagree": 0}}, "HSE06 against r²SCAN": {"on_each_member's_sign": {"agree": 2, "disagree": 0}, "on_each_pair's_order": {"agree": 1, "disagree": 0}, "mean_difference": 0.03, "mean_absolute_difference_as_percent_of_the_mean_size": 1.0, "mean_absolute_difference_in_changes_between_members_as_percent_of_their_mean_size": 4.0}, "PBEsol against r²SCAN": {"on_each_member's_sign": {"agree": 2, "disagree": 0}, "on_each_pair's_order": {"agree": 1, "disagree": 0}, "mean_difference": 1.03, "mean_absolute_difference_as_percent_of_the_mean_size": 18.1, "mean_absolute_difference_in_changes_between_members_as_percent_of_their_mean_size": 23.2}}}, {"quantity": "the fall in the conductivity, as a mean over directions, at 300 K with 1e20 defects per cm³, in per cent", "methods_and_checks": ["Each value is from VASP's force constants in that method, our T-matrix for one defect, and phono3py's Boltzmann equation, with our own sum over the three lowest branches. HSE06 and PBEsol take part of their force constants from r²SCAN, so the three aren't independent. Scattering by free carriers is left out, and for dopants that give them the measured added resistivity is typically four times r²SCAN's. For other impurities r²SCAN's is typically off by a factor of 1.6, either way. Both missed our pass mark of 1.5. Defects nearly always lower the conductivity, so the tally of signs says little here."], "members": [{"member": "a charge of 0", "note": "Our conductivity of pure β-Si3N4 is 1.5 to 2 times the measured one.", "r²SCAN": 46.8, "HSE06": 46.6, "PBEsol": 44.7}, {"member": "a charge of −2", "note": "In r²SCAN the guest has moved 1.6 Å off the site of the Si that it replaces, so it isn't a plain substitution, and is more like an interstitial beside a vacancy. Our conductivity of pure β-Si3N4 is 1.5 to 2 times the measured one.", "r²SCAN": 60.0, "HSE06": 60.2, "PBEsol": 58.6}], "agreement": {"margin": 1.0, "all methods": {"on_each_member's_sign": {"agree": 2, "disagree": 0}, "on_each_pair's_order": {"agree": 1, "disagree": 0}}, "HSE06 against r²SCAN": {"on_each_member's_sign": {"agree": 2, "disagree": 0}, "on_each_pair's_order": {"agree": 1, "disagree": 0}, "mean_difference": 0.0, "mean_absolute_difference_as_percent_of_the_mean_size": 0.4, "mean_absolute_difference_in_changes_between_members_as_percent_of_their_mean_size": 3.0}, "PBEsol against r²SCAN": {"on_each_member's_sign": {"agree": 2, "disagree": 0}, "on_each_pair's_order": {"agree": 1, "disagree": 0}, "mean_difference": -1.75, "mean_absolute_difference_as_percent_of_the_mean_size": 3.3, "mean_absolute_difference_in_changes_between_members_as_percent_of_their_mean_size": 5.3}}}, {"quantity": "the guest's mean stiffness against being moved alone, as a change in per cent from that of the atom that it replaces", "methods_and_checks": ["Each value is from VASP's force constants in that method, our T-matrix for one defect, and phono3py's Boltzmann equation, with our own sum over the three lowest branches. HSE06 and PBEsol take part of their force constants from r²SCAN, so the three aren't independent. Scattering by free carriers is left out, and for dopants that give them the measured added resistivity is typically four times r²SCAN's. For other impurities r²SCAN's is typically off by a factor of 1.6, either way. Both missed our pass mark of 1.5."], "members": [{"member": "a charge of 0", "note": "Our conductivity of pure β-Si3N4 is 1.5 to 2 times the measured one.", "r²SCAN": -5.0, "HSE06": -5.0, "PBEsol": -6.0}, {"member": "a charge of −2", "note": "In r²SCAN the guest has moved 1.6 Å off the site of the Si that it replaces, so it isn't a plain substitution, and is more like an interstitial beside a vacancy. Our conductivity of pure β-Si3N4 is 1.5 to 2 times the measured one.", "r²SCAN": -54.0, "HSE06": -55.0, "PBEsol": -57.0}], "agreement": {"margin": 2.0, "all methods": {"on_each_member's_sign": {"agree": 2, "disagree": 0}, "on_each_pair's_order": {"agree": 1, "disagree": 0}}, "HSE06 against r²SCAN": {"on_each_member's_sign": {"agree": 2, "disagree": 0}, "on_each_pair's_order": {"agree": 1, "disagree": 0}, "mean_difference": -0.5, "mean_absolute_difference_as_percent_of_the_mean_size": 1.7, "mean_absolute_difference_in_changes_between_members_as_percent_of_their_mean_size": 2.0}, "PBEsol against r²SCAN": {"on_each_member's_sign": {"agree": 2, "disagree": 0}, "on_each_pair's_order": {"agree": 1, "disagree": 0}, "mean_difference": -2.0, "mean_absolute_difference_as_percent_of_the_mean_size": 6.8, "mean_absolute_difference_in_changes_between_members_as_percent_of_their_mean_size": 4.1}}}]}